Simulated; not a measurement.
{"formula": "Li6MgO4", "space_group": "P4_2/nmc", "property": "spin–orbit splittings at the band edges", "method": {"name": "r²SCAN with spin–orbit coupling", "program": "dft", "known_error": "In our tests on 11 semiconductors with no atom heavier than tellurium, r²SCAN's split-off energies were typically 5% under the measured ones (in Carrier and Wei, arXiv:cond-mat/0403409), while its gaps are usually too narrow, and its spin splittings have had only one test against measurement (Sakano et al., arXiv:1205.3005)."}, "notes": ["The bands, and so the gap, were made self-consistent with spin–orbit coupling, with no atom moved.", "The crystal has an inversion, which with time reversal keeps every level twofold, so no band's spins are split.", "The remaining notes are on the crystal's structure and ground state.", "The gap in r²SCAN is typically 20 to 30% too narrow, by our tests."], "structure": {"origin_choice": 2, "cell": {"a": 6.508, "c": 4.613}, "sites": [["Li", "4d", 0.25, 0.25, 0.204], ["Li", "8f", 0.5329, 0.4671, 0.25], ["Mg", "2a", 0.75, 0.25, 0.75], ["O", "8g", 0.25, 0.0106, 0.465]], "relaxed_in": "r²SCAN", "starting_structure": "a calculated one from the Alexandria database"}, "values": {"r²SCAN_gap_without_the_coupling_eV": 5.36, "r²SCAN_gap_with_the_coupling_eV": 5.35, "valence_top_at": "Γ", "conduction_bottom_at": "Γ", "valence_spin_splitting_meV": 0, "valence_spin_splitting_coefficient_α_eV_Å": 0, "conduction_spin_splitting_meV": 0, "conduction_spin_splitting_coefficient_α_eV_Å": 0}, "ground_state": {"method": "r²SCAN", "program": "dft", "energy_above_hull_meV_per_atom": 19, "magnetic_order": "none"}, "notes_on_the_results": {"notes": ["Without the coupling, the valence edge at Γ has three levels within 62 meV. With it, the second pair of levels there lies 18 meV lower than the first, and the third 77 meV lower. The closest fit to one threefold level has a split-off energy of 33 meV. That doesn't count as a value, since unrelated levels can fit so small an energy by chance.", "Without the coupling, the conduction edge isn't a threefold level that lies clear of the other bands, so it gets no split-off energy."]}, "run_times": {"this_property": ["r²SCAN+SOC single point with band energies (22 atoms, 48 k-points, with a search for the band edges over many further k-points): 5 s on 16 vCPUs (Intel Xeon)."]}}